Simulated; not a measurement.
{"formula": "YPt2In", "space_group": "P2_1/m", "property": "orbital make-up of the electronic states", "method": {"name": "r²SCAN, with Löwdin's projections of the states", "program": "our DFT code", "known_error": "In our tests on 61 crystals, our DFT code and VASP agreed within 0.05 eV on a centre and 1 point on a share nine times in ten, but another choice of orbitals often changes a share by 10 to 60% of itself, and typically moves a centre by 0.1 eV, or by 0.3 for an early metal's d and 0.7 for a metal's p."}, "notes": ["Our DFT code projects the states on free atoms' orbitals, made orthogonal by Löwdin's method, and our own script averages over energy, so counts and shares are approximate.", "A shell's centre is the mean energy of the middle 80% of its filled states, over all its element's atoms, and its marks are the means around their 10% and 90% points. Its count includes its share of the bonds, so a formally empty shell has one too.", "Energies are from the Fermi level, and states are counted down to −12 eV, or −17 for Y 4d, In 5s and In 5p. A shell may have gaps between its marks, so its centre is a mean and needn't be a level. Weight in a distant band can pull a mark far out, and the centre too.", "Densities of states are of both spins, and are converged to about 5%, except beside narrow peaks and in dips. Those at the Fermi level are averaged over about 0.1 eV, so beside a steep edge they take in its tail.", "The rest of the states lies in shells that aren't named, such as most elements' outer s, or in no orbital, as between the atoms. Most metals' empty p shells aren't projected on, so their neighbours' counts and shares take in part of that weight.", "The d shell of Y is wide enough to take in part of the neighbours' states, so its weight in the filled states and at the Fermi level can be too high.", "These states are calculated without spin–orbit coupling, which would split In 5p and Pt 5d."], "caution": "The crystal's structure or ground state is in some doubt; see the notes after the results.", "structure": {"cell": {"a": 5.66, "b": 4.353, "c": 6.981, "beta": 110.13}, "sites": [["Y", "2e", 0.2278, 0.25, 0.4289], ["Pt", "2e", 0.6585, 0.25, 0.8225], ["Pt", "2e", 0.6697, 0.25, 0.2634], ["In", "2e", 0.1732, 0.25, 0.9107]], "relaxed_in": "r²SCAN", "starting_structure": "a calculated one from the Alexandria database"}, "values": {"filled_shells": {"Y 4d": {"electrons_per_atom": 1.9, "centre_eV": -2.76, "lower_mark_eV": -5.4, "upper_mark_eV": -0.5}, "Pt 5d": {"electrons_per_atom": 9.0, "centre_eV": -3.19, "lower_mark_eV": -4.7, "upper_mark_eV": -1.7}, "In 5s": {"electrons_per_atom": 1.2, "centre_eV": -6.0, "lower_mark_eV": -8.5, "upper_mark_eV": -1.2}, "In 5p": {"electrons_per_atom": 2.1, "centre_eV": -3.54, "lower_mark_eV": -6.8, "upper_mark_eV": -0.5}}, "states_at_the_fermi_level_per_eV_per_atom": 0.43, "mean_states_per_eV_per_atom_in_ranges_from_the_fermi_level": {"−1.5 to 0 eV": 0.43, "−0.3 to 0 eV": 0.45, "0 to 0.3 eV": 0.42, "0 to 1.5 eV": 0.44}, "shares_at_the_fermi_level_percent": {"Y 4d": 26, "In 5p": 25, "Pt 5d": 24, "In 5s": 8, "the rest": 17}, "states_at_the_fermi_level_per_eV_per_atom_of_its_element": {"Y 4d": 0.44, "Pt 5d": 0.2, "In 5s": 0.13, "In 5p": 0.42}}, "ground_state": {"method": "r²SCAN", "program": "our DFT code", "energy_above_hull_meV_per_atom": 38, "magnetic_order": "none"}, "notes_on_the_results": {"notes": ["Within 1.5 eV of the Fermi level the density of states, per eV and atom and averaged over about 0.1 eV, is highest (0.61) at the lower end of that range. Within 1.5 eV of the Fermi level it is lowest (0.38) at −0.90 eV.", "The remaining notes are on the crystal's structure and ground state.", "The crystal lies 38 meV per atom above another structure of this formula, one from the Materials Project in space group P6_3/mmc."]}, "run_times": {"this_property": ["Our DFT code, r²SCAN single point with density of states (8 atoms, 336 k-points, 1,950-point k-mesh for the density of states): 32 s on 16 vCPUs (AMD EPYC)."]}}